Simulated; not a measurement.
{"formula": "C4H14N2O7S2Zn", "space_group": "P-1", "property": "orbital make-up of the electronic states", "method": {"name": "r²SCAN+rVV10, with Löwdin's projections of the states", "program": "our DFT code", "known_error": "In our tests on 61 crystals, our DFT code and VASP agreed within 0.05 eV on a centre and 1 point on a share nine times in ten, but another choice of orbitals often changes a share by 10 to 60% of itself, and typically moves a centre by 0.1 eV, or by 0.3 for an early metal's d and 0.7 for a metal's p."}, "notes": ["Our DFT code projects the states on free atoms' orbitals, made orthogonal by Löwdin's method, and our own script averages over energy, so counts and shares are approximate.", "A shell's centre is the mean energy of the middle 80% of its filled states, over all its element's atoms, and its marks are the means around their 10% and 90% points. Its count includes its share of the bonds, so a formally empty shell has one too.", "In our tests against measurement (in arXiv:1505.05245 and arXiv:2007.11150), r²SCAN put the d states of Zn and Cd 1.6 to 3.2 eV too high.", "Energies are from the valence-band top, and states are counted down to −12 eV, or −17 for Zn 3d. A shell may have gaps between its marks, so its centre is a mean and needn't be a level. Weight in a distant band can pull a mark far out, and the centre too.", "The shares of the highest filled and the lowest empty state are means over any states that are degenerate with them. Those within 0.3 eV can differ, since a flatter band nearby can outweigh that state.", "The remaining notes are on the crystal's structure and ground state.", "The gap in r²SCAN+rVV10 is typically 20 to 30% too narrow, by our tests."], "caution": "Some of these results are doubtful; see the notes after them.", "values": {"filled_shells": {"N 2p": {"electrons_per_atom": 3.4, "centre_eV": -7.66, "lower_mark_eV": -10.3, "upper_mark_eV": -3.9}, "H 1s": {"electrons_per_atom": 0.5, "centre_eV": -6.57, "lower_mark_eV": -10.1, "upper_mark_eV": -4.1}, "Zn 3d": {"electrons_per_atom": 9.9, "centre_eV": -4.84, "lower_mark_eV": -6.4, "upper_mark_eV": -3.0}, "C 2p": {"electrons_per_atom": 2.8, "centre_eV": -6.0, "lower_mark_eV": -9.1, "upper_mark_eV": -4.0}, "O 2p": {"electrons_per_atom": 5.0, "centre_eV": -3.68, "lower_mark_eV": -7.9, "upper_mark_eV": -1.1}, "S 3p": {"electrons_per_atom": 2.1, "centre_eV": -5.2, "lower_mark_eV": -7.6, "upper_mark_eV": -0.5}}, "shares_within_0.3_eV_of_the_valence_band_top_percent": {"O 2p": 58, "S 3p": 19, "Zn 3d": 2, "C 2p": 1, "H 1s": 1, "the rest": 19}, "shares_within_0.3_eV_of_the_conduction_band_bottom_percent": {"S 3p": 22, "H 1s": 15, "O 2p": 12, "C 2p": 5, "N 2p": 1, "the rest": 46}, "shares_of_the_highest_filled_state_percent": {"O 2p": 59, "S 3p": 19, "Zn 3d": 2, "the rest": 19}, "shares_of_the_lowest_empty_state_percent": {"S 3p": 24, "O 2p": 12, "H 1s": 10, "C 2p": 4, "N 2p": 1, "the rest": 50}}, "structure": {"cell": {"a": 7.925, "b": 8.365, "c": 8.698, "alpha": 88.34, "beta": 89.46, "gamma": 64}, "sites": [["N", "2i", 0.0699, 0.3283, 0.0755], ["N", "2i", 0.3893, 0.6682, 0.5661], ["H", "2i", 0.0322, 0.0747, 0.3491], ["H", "2i", 0.0303, 0.4693, 0.2793], ["H", "2i", 0.0764, 0.2318, 0.8548], ["H", "2i", 0.0463, 0.2295, 0.1331], ["H", "2i", 0.1214, 0.9266, 0.7688], ["H", "2i", 0.1507, 0.6163, 0.079], ["H", "2i", 0.1748, 0.4726, 0.8338], ["H", "2i", 0.2141, 0.2894, 0.0713], ["H", "2i", 0.2324, 0.5681, 0.444], ["H", "2i", 0.2645, 0.7451, 0.3488], ["H", "2i", 0.2664, 0.7509, 0.6236], ["H", "2i", 0.4052, 0.4483, 0.6981], ["H", "2i", 0.4667, 0.7393, 0.5485], ["H", "2i", 0.4598, 0.4458, 0.231], ["Zn", "2i", 0.4976, 0.0058, 0.7517], ["C", "2i", 0.0026, 0.6448, 0.0853], ["C", "2i", 0.026, 0.5051, 0.8372], ["C", "2i", 0.3327, 0.6222, 0.4175], ["C", "2i", 0.4977, 0.509, 0.6664], ["O", "2i", 0.0657, 0.8535, 0.7256], ["O", "2i", 0.21, 0.0381, 0.4982], ["O", "2i", 0.3154, 0.9434, 0.8607], ["O", "2i", 0.336, 0.2149, 0.3515], ["O", "2i", 0.325, 0.9324, 0.1421], ["O", "2i", 0.3365, 0.2173, 0.6305], ["O", "2i", 0.42, 0.2917, 1.0035], ["S", "2i", 0.2138, 0.2162, 0.4937], ["S", "2i", 0.37, 0.811, 0.0028]], "relaxed_in": "r²SCAN+rVV10", "starting_structure": "a measured one from the Crystallography Open Database"}, "ground_state": {"method": "r²SCAN+rVV10", "program": "our DFT code", "energy_above_hull_meV_per_atom": 161, "magnetic_order": "none"}, "notes_on_the_results": {"notes": ["What a shell has below the lowest energy that is counted, as in the 2s bands of N, O and F, is left out, so its count can be short. That limit may run through a band here, so the marks and centres of N 2p and H 1s may depend on it.", "The rest of the states lies in shells that aren't named, such as most elements' outer s, or in no orbital, as between the atoms. At the conduction-band bottom it is so large that the named shells are a poor description. Most metals' empty p shells aren't projected on, so their neighbours' counts and shares take in part of that weight."]}, "run_times": {"this_property": ["Our DFT code, r²SCAN+rVV10 single point with density of states (60 atoms, 48 k-points, 448-point k-mesh for the density of states): 2.4 min on 16 vCPUs (AMD EPYC)."]}}